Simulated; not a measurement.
{"formula": "Ca2PtBi", "space_group": "P4/mmm", "property": "optical response and colour of a metal", "method": {"name": "r²SCAN+rVV10", "program": "dft", "known_error": "In our tests on 21 metals, its reflectance near 633 nm missed the measured one by 4 percentage points in the median, but by 19 to 28 in copper, TiN and AuAl₂, and in an earlier test by 38 in VN."}, "notes": ["The spectrum is that of independent particles, without local fields or spin–orbit coupling. The free electrons' damping isn't calculated, but taken as 0.1 eV. The transitions between bands are smeared by 0.1 eV, and their lifetimes, which would smooth peaks and dips, are left out.", "A reflectance is a flat surface's at normal incidence, and the colour is that of its mirror reflection in daylight. They and ε are means over polarisations. The film is free-standing and has that mean ε, and the sunlight is AM1.5G. The sphere is far smaller than the wavelength, and a value for a range is a mean over photon energy.", "The lowest plasmon is taken as the first energy at which ε₁ rises through zero with an ε₂ under 2, or under 5 if that zero is sharp. The strongest peak of energy loss can lie far higher. Over 8 eV ε₁ often grazes zero, so the plasmon can be many eV wide, and another zero could have counted. Its energy hasn't been tested against measurement."], "structure": {"cell": {"a": 3.513, "c": 8.106}, "sites": [["Ca", "2g", 0, 0, 0.2084], ["Pt", "1c", 0.5, 0.5, 0], ["Bi", "1d", 0.5, 0.5, 0.5]], "relaxed_in": "r²SCAN+rVV10", "starting_structure": "a calculated one from the Alexandria database"}, "values": {"unscreened_plasma_energy_of_free_electrons_eV": 6.33, "least_unscreened_plasma_energy_over_polarisations_eV": 3.25, "polarisation_of_plasmon_and_onset": "across c", "lowest_plasmon_eV": 11.44, "interband_onset_eV": null, "reflectance_percent": {"450 nm": 54, "550 nm": 73, "633 nm": 76, "650 nm": 76}, "permittivity_at_633_nm": {"ε1": -5.5, "ε2": 12}, "interband_ε2": {"0.5 eV": 27, "0.75 eV": 14, "1 eV": 17, "1.25 eV": 12, "1.5 eV": 9.1, "2 eV": 12, "3 eV": 6.1, "5 eV": 5.3}, "plasmonic_quality_−ε1/ε2_at_633_nm": 0.45, "colour_CIELAB": {"L*": 88, "a*": -3, "b*": 16, "C*": 16}, "sunlight_absorbed_by_an_opaque_piece_percent": 30, "daylight_through_a_10_nm_film_percent": 38, "width_of_hyperbolic_range_eV": 0.87, "absorption_of_a_small_sphere_in_water_um2_per_um3": {"400 to 700 nm": 35, "700 to 1350 nm": 2.3}, "mean_interband_ε2_from_800_to_2500_nm": 14}, "ground_state": {"method": "r²SCAN+rVV10", "program": "dft", "energy_above_hull_meV_per_atom": 144, "magnetic_order": "none"}, "notes_on_the_results": {"notes": ["The free electrons' plasma energy is 6.33 eV (7.4 across c and 3.3 along c). The plasmon is given for light polarised across c, where the crystal conducts best. That polarisation's ε₁ first rises through zero at 3.34 eV, but with an ε₂ of 4.4 that is too damped to count as a plasmon. With such a loss a zero counts only if its width is under a fifth of its energy, and this one's width is 3.27 eV. The lowest zero that is sharp, or has little loss, is the plasmon at 11.44 eV. By axis, the lowest plasmons are: none under 8 eV (a zero at 3.34 eV is too damped) across c and 0.71 eV along c.", "Up to 8 eV, the mean ε₂ of the transitions between bands has local peaks of 12 at 2.0 eV, 7.0 at 4.3 eV and 7.2 at 5.4 eV. For light polarised across c, the ε₂ of the transitions between bands is already over 1 at 0.3 eV, the lowest energy that is looked at, so no onset is given. A clear window, in which it stays under 1 just above the plasmon, is looked for only where the plasmon lies under 5 eV.", "At 633 nm, by axis, ε is −14 + 4.5i across c and 12 + 28i along c. Depending on the polarisation, it reflects 86% across c and 55% along c, a contrast of 32 points by the unrounded values.", "Between 0.5 and 5 eV, a small sphere of it in water absorbs with its most prominent peak at 2.73 eV, where its cross-section for each volume is 70 μm² per μm³ and ε is −3.4 + 3.1i for the polarisation that absorbs most. The sphere's plasmon needs ε₁ near −3.5 and a small ε₂.", "From 0.79 eV to 1.66 eV the crystal is hyperbolic: ε₁ is negative for one polarisation and positive for another, and in both larger in size than ε₂. The loss matters least at 1.36 eV, where ε is −35 + 13i across c and 18 + 9.7i along c. Its lower end is set by the positive ε₁, and just beyond it ε is 4.2 + 4.6i along c. Its upper end is set by the positive ε₁, and just beyond it ε is 20 + 20i along c."]}, "run_times": {"this_property": ["r²SCAN+rVV10 single point with independent-particle optics (4 atoms, 576 k-points, 72 bands, k·p interpolation between the k-points): 31 s on 4 vCPUs (AMD EPYC)."]}}